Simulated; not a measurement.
{"formula": "La2Mn2O7", "space_group": "Fd-3m", "property": "orbital make-up of the electronic states", "method": {"name": "r²SCAN+U (U = 1.7 eV on Mn), with Löwdin's projections of the states", "program": "our DFT code", "known_error": "In our tests on eleven compounds of Cr to Ni, VASP's U, which acts on other orbitals than our DFT code's, gave the d states 1 to 9 points more of the valence edge, in one made the lowest empty state another band's, and moved the d states' centre up by up to 0.4 eV and the anion's p down by up to 0.6 in the five where those were compared, while another choice of orbitals often changes a share by 10 to 60% of itself."}, "notes": ["Our DFT code projects the states on free atoms' orbitals, made orthogonal by Löwdin's method, and our own script averages over energy, so counts and shares are approximate.", "A shell's centre is the mean energy of the middle 80% of its filled states, over all its element's atoms, and its marks are the means around their 10% and 90% points. Its count includes its share of the bonds, so a formally empty shell has one too.", "What a shell has below the lowest energy that is counted, as in the 2s bands of N, O and F, is left out, so its count can be short.", "Energies are from the valence-band top, and states are counted down to −12 eV. A shell may have gaps between its marks, so its centre is a mean and needn't be a level. Weight in a distant band can pull a mark far out, and the centre too.", "The U lowers the filled states of the shell that it acts on and raises the empty ones, so these figures depend on its size.", "The shares of the highest filled and the lowest empty state are means over any states that are degenerate with them. Those within 0.3 eV can differ, since a flatter band nearby can outweigh that state.", "The rest of the states lies in shells that aren't named, such as most elements' outer s, or in no orbital, as between the atoms. Most metals' empty p shells aren't projected on, so their neighbours' counts and shares take in part of that weight.", "The d shell of La is wide enough to take in part of the neighbours' states, so its weight in the filled states can be too high.", "The f shell of La is empty in the free atom, so its count is mixed in from other states, and its weight in the filled states depends much on the projection.", "The remaining notes are on the crystal's structure and ground state.", "In our tests on oxides, the gap in r²SCAN with a U missed measured ones by 0.5 eV on average, and was about as often too wide as too narrow.", "r²SCAN+U can choose the wrong magnetic order, or give one to a crystal that really has none."], "values": {"filled_shells": {"La 5d": {"electrons_per_atom": 1.1, "centre_eV": -2.59, "lower_mark_eV": -4.2, "upper_mark_eV": -0.7}, "La 4f": {"electrons_per_atom": 0.2, "centre_eV": -1.61, "lower_mark_eV": -3.6, "upper_mark_eV": -0.4}, "Mn 3d": {"electrons_per_atom": 4.8, "centre_eV": -3.51, "lower_mark_eV": -4.9, "upper_mark_eV": -1.0}, "O 2p": {"electrons_per_atom": 4.8, "centre_eV": -2.01, "lower_mark_eV": -4.2, "upper_mark_eV": -0.3}}, "shares_within_0.3_eV_of_the_valence_band_top_percent": {"O 2p": 86, "Mn 3d": 8, "La 5d": 2, "La 4f": 1, "the rest": 3}, "shares_within_0.3_eV_of_the_conduction_band_bottom_percent": {"Mn 3d": 55, "O 2p": 30, "La 5d": 7, "the rest": 8}, "shares_of_the_highest_filled_state_percent": {"O 2p": 88, "Mn 3d": 8, "La 4f": 1, "the rest": 3}, "shares_of_the_lowest_empty_state_percent": {"Mn 3d": 57, "O 2p": 25, "La 5d": 9, "the rest": 9}, "other_spins_edge_below_the_valence_band_top_eV": 0.11, "other_spins_edge_above_the_conduction_band_bottom_eV": 1.75, "top_and_bottom_have_opposite_spins": false}, "structure": {"origin_choice": 2, "cell": {"a": 10.285}, "sites": [["La", "16c", 0, 0, 0], ["Mn", "16d", 0.5, 0.5, 0.5], ["O", "8a", 0.125, 0.125, 0.125], ["O", "48f", 0.4286, 0.125, 0.125]], "relaxed_in": "r²SCAN+U (U = 1.7 eV on Mn)", "starting_structure": "a guess, made by putting other elements into another crystal's structure, and relaxing or resizing it with learned potentials"}, "ground_state": {"method": "r²SCAN+U", "program": "our DFT code", "energy_above_hull_meV_per_atom": 80, "magnetic_order": "ferromagnetic"}, "notes_on_the_results": {"notes": ["The remaining notes are on the crystal's structure and ground state.", "Another structure of this formula, one from our own calculations in space group Cmc2_1, lies 63 meV per atom below the crystal.", "The gap depends on the magnetic order: on the k-points of the final runs in r²SCAN+U, an order with opposed spins at +7.8 meV per Mn has a gap about 0.3 eV wider than the given order's."]}, "run_times": {"this_property": ["Our DFT code, r²SCAN+U single point with density of states (22 atoms, 5×5×5 k-mesh, 10×10×10 k-mesh for the density of states, spin-polarised): 28 s on 16 vCPUs (AMD EPYC)."]}}